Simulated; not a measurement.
{"formula": "ZnAl2Se4", "space_group": "I-4", "property": "surface energy and band edges", "of": {"face": "(1 1 0)", "termination": "half a plane of AlSe2, with ZnAlSe2 at 1.97 Å beneath it as cut"}, "method": {"name": "r²SCAN on a slab, with HSE06 for the band edges that are marked so", "program": "dft", "known_error": "In our tests on ten faces, ionisation energies were on average 0.4 eV off in HSE06 and 0.8 in r²SCAN, and up to 1.1 and 1.7 too low (MgO), and seven faces' affinities 0.3 and 0.4 eV off on average, and up to 0.9 and 1.2; the surface energy is untested."}, "notes": ["The band edges are the crystal's own, and leave out the face's states in the gap.", "The cut leaves half of one plane on each side, and a face that ends in a whole plane can have very different values.", "The cut breaks 4.7 Al–Se (2.40 Å) and 2.3 Zn–Se (2.47 Å) bonds per nm², for the two new faces together.", "The slab is bare and stoichiometric. A learned potential (PET-OMat) chose its cut and starting positions, from which r²SCAN relaxed it, with its middle held. A reconstruction may have been missed.", "The remaining notes are on the crystal's structure and ground state.", "The gap in r²SCAN is typically 20 to 30% too narrow, by our tests."], "caution": "Some of these results are doubtful; see the notes after them.", "structure": {"cell": {"a": 5.571, "c": 10.909}, "sites": [["Zn", "2a", 0, 0, 0], ["Al", "2b", 0, 0, 0.5], ["Al", "2c", 0, 0.5, 0.25], ["Se", "8g", 0.2385, 0.2511, 0.6313]], "relaxed_in": "r²SCAN", "starting_structure": "a measured one from the Crystallography Open Database", "slab": {"atoms": 84, "thickness_A": 23.6, "surface_cell": {"a": 7.88, "b": 10.91, "gamma": 90.0}}}, "values": {"surface_energy_J_per_m2": 0.7, "ionisation_energy_eV": 6.88, "electron_affinity_eV": 4.01, "ionisation_energy_hse06_eV": 7.21, "electron_affinity_hse06_eV": 3.91, "gap_at_face_eV": 1.75, "filled_surface_states_above_valence_top_eV": 1.01, "empty_surface_states_below_conduction_bottom_eV": 0.12, "tensile_surface_stress_averaged_over_directions_N_per_m": 0.4, "outer_atoms_move_out_from_slab_middle_A": {"Se": -0.01, "Al": -0.46}}, "ground_state": {"method": "r²SCAN", "program": "dft", "energy_above_hull_meV_per_atom": 0, "magnetic_order": "none"}, "notes_on_the_results": {"notes": ["Relaxing moves Se atoms by up to 1.0 Å, so the values are of a face that has rearranged, and may no longer end as it was cut.", "Another cut of this face gives 0.65 J/m², as the mean of its two sides.", "Another cut of this face, which the learned potential puts about as low or lower, wasn't calculated to the end or failed a check.", "The remaining notes are on the crystal's structure and ground state.", "Only estimates put some other structures of this formula higher, so one may still be lower. They rest partly on a stored DFT result in the DFT code's r²SCAN+rVV10, shifted by a fit to the scale of the DFT code's r²SCAN, and partly on a structure that a learned potential relaxed, and DFT didn't."]}, "run_times": {"this_property": ["The learned potential PET-OMat, first guess at the structure, which DFT may not use (7 atoms): 9 s on 4 vCPUs (AMD EPYC).", "The learned potential PET-OMat, screening and relaxations of candidate slabs, 4 runs (at most 128 atoms): from 32 s (1 face) to 3.1 min (13 faces) on 16 vCPUs, summing to 6.0 min.", "r²SCAN single point, 22 runs: from 17 s (56 atoms, 2 k-points, cell with vacuum) to 2.6 min (42 atoms, 81 k-points, cell with vacuum) on 16 vCPUs (AMD EPYC), summing to 19 min.", "r²SCAN single point, 9 runs: from 19 s (14 atoms, 45 k-points) to 1.7 min (28 atoms, 6 k-points, cell with vacuum) on 4 vCPUs, summing to 7.0 min.", "r²SCAN relaxation in a fixed cell, 8 runs (cell with vacuum): from 31 s (28 atoms, 6 k-points, 5 steps) to 2.2 min (84 atoms, 6 k-points, 6 steps) on 16 vCPUs (AMD EPYC), summing to 9.9 min.", "r²SCAN single point with band energies, 4 runs (cell with vacuum): from 61 s (42 atoms, 8 k-points, bands at 18 k-points) to 3.4 min (84 atoms, 6 k-points, bands at 17 k-points) on 16 vCPUs (AMD EPYC), summing to 9.0 min.", "r²SCAN single point with band energies (7 atoms, 4×4×4 k-mesh, bands at 1 k-point): 19 s on 4 vCPUs (Intel Xeon).", "HSE06 single point with band energies (7 atoms, 4×4×4 k-mesh, bands at 2 k-points): 18 s on 16 vCPUs (AMD EPYC).", "HSE06 single point, 4 runs (cell with vacuum): from 12 min (56 atoms, 2 k-points) to 75 min (56 atoms, 4 k-points) on 16 vCPUs (AMD EPYC), summing to 2.2 h.", "Together these used 48 vCPU-hours.", "These runs were for 7 cuts of its faces together."]}}